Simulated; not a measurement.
{"formula": "RbBr", "space_group": "Fm-3m", "property": "the electronic and static permittivities, Born charges and optical vibrations at Γ", "method": {"name": "the dielectric response, starting from the crystal as relaxed in HSE06", "program": "our DFT code", "run_in": "HSE06", "as_run": ["Our DFT code calculated the response to a field and the vibrations at Γ by perturbation theory in HSE06, for the relaxed crystal."], "by_quantity": ["birefringence: HSE06, of the electrons alone, at long wavelengths; in size", "refractive index: HSE06, of the electrons alone, at long wavelengths"], "in_general": "Perturbation theory gives the electronic permittivity and, except in most magnets, the Born charges. Where it can't take the ground state's functional, another stands in. Harmonic vibrations give the ions' part. Against measurements, r²SCAN's electronic permittivity was typically 5% off (HSE06's 2%), at worst 31% high or 66% low, and the top frequency 3%. Across 120 crystals, r²SCAN's static permittivity was typically 4% off below 20, and 21% above. Our DFT code gives the electrons' response and force constants. A repeat uses VASP. Our own scripts take slopes where runs give only forces or Berry phases, impose symmetry and sum rules, find the modes, and apply Gonze and Lee's formulas."}, "notes": ["Our DFT code calculated the response to a field and the vibrations at Γ by perturbation theory in HSE06, for the relaxed crystal."], "values": {"electronic_permittivity": 2.36, "static_permittivity": 5.3, "refractive_index": 1.536, "birefringence": 0, "lowest_optical_vibration_at_Γ_in_cm⁻¹": 80, "highest_vibration_at_Γ_without_the_longitudinal_shift_in_cm⁻¹": 80, "highest_vibration_at_Γ_with_the_longitudinal_shift_in_cm⁻¹": 120}, "structure": {"cell": {"a": 6.974}, "sites": [["Rb", "4a", 0, 0, 0], ["Br", "4b", 0.5, 0.5, 0.5]], "relaxed_in": "HSE06", "starting_structure": "a measured one from the Crystallography Open Database"}, "notes_on_the_results": {"notes": ["Electronic permittivity ε∞, with the ions held: 2.36. Well below the gap and above the vibrations, the mean gives a refractive index of 1.536.", "Born charges in e, as means over directions: Rb +1.16, Br −1.16.", "Static permittivity, with the ions free and the cell held: 5.33. The ions' part comes from the vibration at 80 cm⁻¹, whose kinetic energy is 52% Br and 48% Rb.", "Optical vibrations at Γ, without the longitudinal shift, in cm⁻¹: 80* (×3). Those marked * are infrared-active. With the field that a long polar wave brings, the highest frequency in any direction is 120 cm⁻¹."]}, "run_times": {"this_calculation": ["Our DFT code, HSE06 DFPT Γ-point phonons with their ground state (2 atoms, 5×5×5 k-mesh): 61 s on 16 vCPUs (Intel Xeon).", "Our DFT code, HSE06 single point (2 atoms, 3×3×3 k-mesh): 2 s on 16 vCPUs (Intel Xeon).", "Our DFT code, HSE06 DFPT permittivity and Born charges with their ground state (2 atoms, 3×3×3 k-mesh, 4×4×4 k-mesh for the field's response in a reduced basis, 3×3×3 k-mesh for the exact exchange in that response): 22 s on 16 vCPUs (Intel Xeon).", "Together these used 23 vCPU-minutes."]}}